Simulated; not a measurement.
{"formula": "Zr3Co8Au", "space_group": "P3m1", "property": "Mössbauer parameters", "of": {"nucleus": "197Au"}, "method": {"name": "r²SCAN", "program": "dft", "known_error": "Those of linear gold(I) were 11 to 38% too small, and those of square-planar gold(III) up to 1.9 mm/s off, most of all where the measured one is near zero. These runs use the DFT code's usual PAW data, as the ground state did."}, "notes": ["The hyperfine field rests on the calculated magnetic order, leaves out its orbital and dipolar parts, which can be as large, and isn't given as a value. It has hardly been tested at this nucleus, and may be several times off.", "Spin–orbit coupling is left out, which can move the gradients at and beside Au. In our tests it moved some heavy elements' by next to nothing, and Bi's in Bi₂Se₃ by over half.", "The gradients are those of the magnetic state, whose order, uneven filling of the orbitals or slight distortion can give a site a gradient or an asymmetry that the structure's symmetry forbids.", "The line was fitted to shifts from −1.47 to +2.45 mm/s, so one outside that range may be further off.", "The remaining notes are on the crystal's structure and ground state.", "r²SCAN puts the magnetic metals Cr, Fe and Co too low in energy beside many of their compounds, so one that has been made can seem unstable, most of all where that element is among its competing phases.", "r²SCAN can give a metal moments that are too large, or that the real one lacks, and can choose the wrong order."], "caution": "The crystal's structure or ground state is in some doubt; see the notes after the results.", "values": {"sites": {"Au": {"isomer_shift_mm_per_s": null, "quadrupole_splitting_mm_per_s": -0.05, "Vzz_1e21_V_per_m2": -0.51, "asymmetry": 0, "Vzz_axis": "along c (towards a neighbouring Zr)", "contact_hyperfine_field_T": null}}}, "structure": {"cell": {"a": 4.862, "c": 8.037}, "sites": [["Zr", "1a", 0, 0, 0], ["Zr", "1a", 0, 0, 0.3851], ["Zr", "1b", "1/3", "2/3", 0.535], ["Co", "1c", "2/3", "1/3", 0.4478], ["Co", "1c", "2/3", "1/3", 0.9555], ["Co", "3d", 0.4979, 0.5021, 0.2018], ["Co", "3d", 0.8303, 0.1697, 0.6991], ["Au", "1b", "1/3", "2/3", 0.8949]], "relaxed_in": "r²SCAN", "starting_structure": "a calculated one from the Alexandria database"}, "ground_state": {"method": "r²SCAN", "program": "dft", "energy_above_hull_meV_per_atom": 52, "magnetic_order": "ferromagnetic", "kind_of_order_is_decided_in_this_method": false}, "notes_on_the_results": {"notes": ["The parameters are for atoms at rest. Velocities are for the γ ray of 77.3 keV. The splitting has the sign of eQVzz, for the ground level's tabulated quadrupole moment Q of +547 mb (Stone, IAEA, INDC(NDS)-0833, 2021).", "At Au the isomer shift comes out as +3.09 mm/s.", "At Au the calculation gives a contact hyperfine field of +62.5 T, counted as positive along the crystal's net spin moment.", "By Löwdin's projections in the DFT code, Au's d orbitals hold 9.58 electrons, and dxy + dx²−y² − (dxz + dyz)/2 − dz² is 0.00, with z along the axis of Vzz. These counts move charge from anions to cations, so they compare only between sites with like neighbours, and to about 0.03 electron. A positive imbalance makes Vzz more positive, but uneven p orbitals, which aren't counted, often outweigh it.", "The isomer shift is against a source in Pt, from the density at the nucleus by a straight line that is fitted to the measured shifts of 12 sites. It misses those by nearly a fifth of their range, so the shift isn't given as a value.", "The remaining notes are on the crystal's structure and ground state.", "The magnetic order is undecided, since the lowest states are too close to rank with confidence."]}, "run_times": {"this_property": ["r²SCAN single point with electric field gradients (12 atoms, 1,352 k-points, spin-polarised): 3.7 min on 16 vCPUs (Intel Xeon).", "r²SCAN single point with electric field gradients on a coarser k-mesh as a check (12 atoms, 600 k-points, spin-polarised): 2.3 min on 4 vCPUs (Intel Xeon).", "r²SCAN single point (12 atoms, 600 k-points, spin-polarised): 90 s on 16 vCPUs (AMD EPYC).", "Together these used 92 vCPU-minutes."]}}